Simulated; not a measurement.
{"formula": "Cu6Zn2Si", "space_group": "C2/m", "property": "relaxed structure and formation energy", "method": {"name": "r²SCAN", "program": "dft", "known_error": "On alloys and other crystals with few anions or none in our tests, it missed measured formation enthalpies by 0.05 eV per atom and volumes by 1.5% on average. Its competing phases and elements may have used any of our builds. Put on one zero, their energies agreed within 0.13 meV per atom in nine of ten, but about one magnetic run in fifty ended in another state."}, "notes": ["A learned potential took the relaxation's first steps, and DFT finished it. No distortion of lower symmetry was looked for, except any that an order of spins or orbitals brings, so the crystal may be unstable against one.", "The hull is built from a list of measured and predicted phases of these elements, in the same method. Most of those were relaxed by a learned potential and then loosely by DFT, which in a few left the potential's cell as it was.", "In our tests the cohesive energies of 22 transition metals missed by 0.4 eV per atom on average, and a compound carries its elements' errors in proportion.", "The states at the Fermi level are averaged over about 0.1 eV.", "A label such as Cu1 counts that element's sites, in the structure's order.", "The formation energy is relative to fcc Cu, hcp Zn and diamond Si.", "Our list of phases has no other structure of this formula, so none was compared."], "values": {"formation_energy_eV_per_atom": -0.063, "energy_above_hull_meV_per_atom": 31, "cohesive_energy_eV_per_atom": 3.5, "band_gap_eV": 0.0, "states_at_fermi_level_per_eV_per_atom": 0.25, "unenhanced_sommerfeld_coefficient_mJ_per_K2_per_mol_of_atoms": 0.58, "density_g_per_cm3": 8.32, "volume_Å3_per_atom": 11.98, "magnetic_order": "none", "dimensions_of_bonding": 3, "is_polar": false, "nearest_neighbours_Å": {"Cu–Si": 2.51, "Cu–Cu": 2.52, "Cu–Zn": 2.52}, "neighbours": {"Cu1": "3 Zn (2 at 2.52 and 1 at 2.57 Å), 8 Cu at 2.54 to 2.65 Å and 1 Si at 2.55 Å [cuboctahedron]", "Cu2": "2 Si at 2.51 Å, 7 Cu at 2.52 to 2.66 Å and 3 Zn at 2.55 Å [cuboctahedron]", "Cu3": "6 Cu at 2.52 to 2.60 Å, 2 Si at 2.56 Å and 4 Zn (2 at 2.58 and 2 at 2.60 Å) [cuboctahedron]", "Zn": "10 Cu at 2.52 to 2.60 Å, 1 Si at 2.64 Å and 1 Zn at 2.70 Å [cuboctahedron]", "Si": "10 Cu (4 at 2.51, 2 at 2.55 and 4 at 2.56 Å) and 2 Zn at 2.64 Å [cuboctahedron]"}, "shortest_distances_of_other_pairs_Å": {"Si–Si": 3.58}, "lowest_mixture_of_other_formulas": [{"formula": "Cu4Si", "space_group": "P2_13", "share_of_atoms": 0.556, "formation_energy_eV_per_atom": -0.081, "structure_is_from": "our own calculations"}, {"formula": "Cu5Zn8", "space_group": "I-43m", "share_of_atoms": 0.304, "formation_energy_eV_per_atom": -0.126, "structure_is_from": "the Materials Project"}, {"formula": "Cu3Zn", "space_group": "Pm-3m", "share_of_atoms": 0.14, "formation_energy_eV_per_atom": -0.076, "structure_is_by_analogy": true}], "energy_above_that_mixture_meV_per_atom": 31}, "structure": {"cell": {"a": 10.973, "b": 3.58, "c": 5.803, "beta": 108.99}, "sites": [["Cu", "4i", 0.2203, 0, 0.3296], ["Cu", "4i", 0.3394, 0, 0.9985], ["Cu", "4i", 0.4454, 0, 0.6669], ["Zn", "4i", 0.1182, 0, 0.6706], ["Si", "2a", 0, 0, 0]], "relaxed_in": "r²SCAN", "before_relaxation": {"source": "a calculated one from the Alexandria database", "space_group": "C2/m", "cell": {"a": 11.256, "b": 3.554, "c": 5.929, "beta": 109.25}, "sites": [["Cu", "4i", 0.22, 0, 0.3304], ["Cu", "4i", 0.3397, 0, 0.9975], ["Cu", "4i", 0.4461, 0, 0.6683], ["Zn", "4i", 0.1182, 0, 0.6713], ["Si", "2a", 0, 0, 0]]}}, "notes_on_the_results": {"notes": ["The relaxed crystal is itself among the listed phases, one from Alexandria.", "No lower state came from starting with parallel spins."]}, "run_times": {"relaxation_and_ground_state": ["The learned potential PET-MAD, first guess at the structure, which DFT may not use (9 atoms): 9 s on 4 vCPUs (AMD EPYC).", "r²SCAN single point, 4 runs (9 atoms): from 14 s (300 k-points, light settings) to 23 s (300 k-points, spin-polarised, light settings) on 4 vCPUs (AMD EPYC), summing to 72 s.", "r²SCAN single point (9 atoms, 972 k-points): 11 s on 16 vCPUs (AMD EPYC).", "r²SCAN relaxation, 2 runs (9 atoms): 13 s (392 k-points, 5 steps) and 19 s (972 k-points, 4 steps) on 16 vCPUs (AMD EPYC).", "r²SCAN single point with band energies (9 atoms, 432 k-points, bands at 551 k-points): 14 s on 16 vCPUs (AMD EPYC).", "Together these used 21 vCPU-minutes."]}}